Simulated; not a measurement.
{"formula": "Ca2Rh5Ga2Si", "space_group": "P4/mbm", "property": "electric field gradients and quadrupole couplings", "method": {"name": "r²SCAN", "program": "dft", "known_error": "In our tests on 74 crystals, 83 quadrupole couplings of various elements lay typically 10% from the measured ones, and within 25% four times in five, though small ones can be far off."}, "notes": ["The gradients are for atoms at rest. Vzz is the tensor's principal value of largest size. A coupling is the size of eQVzz/h, for the isotope's tabulated quadrupole moment Q (Stone, IAEA, INDC(NDS)-0833, 2021). A site's number counts its element's sites in the structure's order."], "caution": "Some of these results are doubtful; see the notes after them.", "structure": {"cell": {"a": 10.138, "c": 3.104}, "sites": [["Ca", "4g", 0.1707, 0.6707, 0], ["Rh", "2c", 0, 0.5, 0.5], ["Rh", "8j", 0.0618, 0.1888, 0.5], ["Ga", "4g", 0.3683, 0.8683, 0], ["Si", "2a", 0, 0, 0]], "relaxed_in": "r²SCAN", "starting_structure": "a calculated one from the Alexandria database"}, "values": {"sites": {"Ca": {"Vzz_1e21_V_per_m2": 3.97, "asymmetry": 0.85, "isotope": "43Ca", "quadrupole_coupling_size_MHz": 3.92, "highest_NQR_line_MHz": 0.774}, "Rh1": {"Vzz_1e21_V_per_m2": 6.11, "asymmetry": 0.61}, "Rh2": {"Vzz_1e21_V_per_m2": 3.24, "asymmetry": 0.41}, "Ga": {"Vzz_1e21_V_per_m2": 1.58, "asymmetry": 0.66, "Vzz_axis": "along c", "isotope": "69Ga", "quadrupole_coupling_size_MHz": 6.52, "highest_NQR_line_MHz": 3.49}, "Si": {"Vzz_1e21_V_per_m2": 2.59, "asymmetry": 0.0}}}, "ground_state": {"method": "r²SCAN", "program": "dft", "energy_above_hull_meV_per_atom": 82, "magnetic_order": "none"}, "notes_on_the_results": {"notes": ["By Löwdin's projections, Ga's p orbital along the axis of Vzz holds 0.71 electrons, and the two across it 0.81 each on average. These counts move charge from anions to cations, so they compare only between sites with like neighbours, and to about 0.03 electron. In our tests an imbalance of under 0.2 electron followed the gradient poorly.", "At Ca, Rh1, Rh2 and Si, a coarser mesh of k-points may change the gradient by up to a quarter, or by 0.04 × 10²¹ V/m² where it is small.", "Where the asymmetry is near 1, Vzz's sign and axis say little."]}, "run_times": {"this_property": ["r²SCAN single point with electric field gradients, 2 runs (20 atoms): 15 s (288 k-points) and 33 s (600 k-points) on 16 vCPUs (Intel Xeon).", "r²SCAN single point (20 atoms, 288 k-points): 38 s on 16 vCPUs (Intel Xeon).", "Together these used 23 vCPU-minutes."]}}